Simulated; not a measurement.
{"formula": "ZnIn4Ga5", "space_group": "C2", "property": "plasma frequency and Fermi velocity", "method": {"name": "r²SCAN", "program": "The DFT code and BoltzTraP2 26.3.1", "known_error": "In our tests on 28 metals, its plasma frequencies missed the measured ones by 13% in the median and were mostly too high, most of all in the magnets Fe and FeSn, at 1.7 and 2.6 times the measured."}, "notes": ["BoltzTraP2 interpolated the bands from 12920 irreducible k-points. The sums over the Fermi surface are at 300 K, without spin–orbit coupling. The plasma frequency is Drude's, unscreened. All electrons are taken to have one mean free path λ, which isn't calculated. Correlations that make electrons heavier are left out."], "structure": {"cell": {"a": 11.818, "b": 5.718, "c": 8.434, "beta": 131.91}, "sites": [["Zn", "2a", 0, 0, 0], ["In", "4c", 0.0594, 0.2301, 0.3625], ["In", "4c", 0.1931, 0.7319, 0.7725], ["Ga", "2a", 0, 0.4696, 0], ["Ga", "4c", 0.1039, 0.7345, 0.3474], ["Ga", "4c", 0.2455, 0.7351, 0.1745]], "relaxed_in": "r²SCAN", "starting_structure": "a calculated one from the Alexandria database"}, "values": {"plasma_frequency_eV": 6.77, "rms_fermi_velocity_1e5_m_per_s": 9.5, "resistivity_times_mean_free_path_1e-16_ohm_m2": 11.0, "lowest_plasma_frequency_eV": 6.24, "highest_plasma_frequency_eV": 7.45, "resistivity_times_mean_free_path_along_best_axis_1e-16_ohm_m2": 9.58, "resistivity_times_mean_free_path_along_worst_axis_1e-16_ohm_m2": 12.5}, "ground_state": {"method": "r²SCAN", "program": "dft", "energy_above_hull_meV_per_atom": 61, "magnetic_order": "none"}, "notes_on_the_results": {"notes": ["The plasma frequency is 7.45 eV along b, 6.57 at 6° from a and 6.24 at 6° from the normal to the ab plane, with a root mean square of 6.77. On their own k-mesh, these sums have 0.41 states per eV and atom at the Fermi level.", "The resistivity times λ is 9.58 × 10⁻¹⁶ Ω m² along b, 11.3 at 18° from a and 12.5 at 18° from the normal to the ab plane, with a harmonic mean of 11.0.", "The remaining notes are on the crystal's structure and ground state.", "The crystal's relaxation began in space group P1 with 10 atoms in the primitive cell, and ended within 0.03 Å of the higher symmetry of space group C2."]}, "run_times": {"this_property": ["r²SCAN single point with band energies, 15 runs (10 atoms, 252 k-points): from 23 s (bands at 197 k-points) to 99 s (bands at 2,153 k-points) on 16 vCPUs (AMD EPYC), summing to 16 min.", "BoltzTraP2, band interpolation and Boltzmann transport, 3 runs (10 atoms): from 13 s (7 bands, 197 irreducible k-points) to 26 s (8 bands, 1,572 irreducible k-points) on 4 vCPUs (AMD EPYC), summing to 54 s.", "BoltzTraP2, band interpolation and Boltzmann transport, 2 runs (10 atoms, 8 bands): 1.7 min (4,371 irreducible k-points) and 10 min (12,920 irreducible k-points) on 32 vCPUs (AMD EPYC).", "Together these used 11 vCPU-hours."]}}